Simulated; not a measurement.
{"formula": "MnF2", "space_group": "P4_2/mnm", "property": "an error bar on a formation energy", "method": {"name": "BEEF-vdW's ensemble, starting from the crystal as relaxed in r²SCAN+U (U = 1.7 eV on Mn)", "program": "VASP 6.6.1", "settings": {"compare": "elements"}, "run_in": "BEEF-vdW", "as_run": ["Energies in BEEF-vdW, by VASP. Each spread is one standard deviation over its ensemble of functionals, with the structures and densities held.", "The crystal was relaxed again in BEEF-vdW, from its ground state's magnetic order, and its volume grew by 5.2%."], "by_quantity": ["formation energy: BEEF-vdW, with its ensemble's spread"], "in_general": "The crystal, its elements and competing phases are relaxed in BEEF-vdW, a trained functional with an ensemble of variants (Wellendorff et al., 2012). Of our 124 nonmagnetic compounds, 65% had a measured enthalpy within one spread. BEEF-vdW's formation enthalpies were 0.18 eV per atom too shallow for insulators, 0.12 for carbides, nitrides and borides, and about right for intermetallics. The spread misses errors that all variants share, as in NiO. VASP gives the energies, their parts, forces and stresses, and ASE makes the ensemble's members from the parts. Our own scripts step the structures to their minima, take differences between phases, and work out the members' spread and shares."}, "notes": ["Energies in BEEF-vdW, by VASP. Each spread is one standard deviation over its ensemble of functionals, with the structures and densities held.", "It wasn't set against any competing phase.", "BEEF-vdW is run without the Hubbard U that the ground state had on Mn, so a partly filled shell's gap may shrink or close.", "All the ensemble's functionals are GGAs, so its spread leaves out what a U or exact exchange would do to d or f electrons with moments. Our 124 test compounds had no moments."], "values": {"formation_energy_in_BEEF-vdW_in_eV_per_atom": -2.627, "spread_of_the_formation_energy_over_BEEF-vdW's_ensemble_in_eV_per_atom": 0.327}, "structure": {"cell": {"a": 4.887, "c": 3.319}, "sites": [["Mn", "2a", 0, 0, 0], ["F", "4f", 0.3051, 0.3051, 0]], "relaxed_in": "r²SCAN+U (U = 1.7 eV on Mn)", "starting_structure": "a measured one from the Crystallography Open Database"}, "notes_on_the_results": {"notes": ["The crystal was relaxed again in BEEF-vdW, from its ground state's magnetic order, and its volume grew by 5.2%.", "Formation energy: −2.627 eV per atom, with a spread of 0.327, from α-Mn (space group I-43m, taken as ferrimagnetic, unlike the real metal) and F₂ molecules."], "on_the_method": {"uncertainty_of_the_calculation": {"formation energy": "0.33 eV per atom"}}}, "run_times": {"this_calculation": ["VASP, BEEF-vdW single point, 2 runs (6 atoms, spin-polarised): 48 s (54 k-points, light settings) and 77 s (216 k-points) on 16 vCPUs (AMD EPYC).", "The learned potential PET-OMat, finite-difference Hessian to precondition DFT's relaxation (6 atoms): 8 s on 4 vCPUs (Intel Xeon).", "VASP, BEEF-vdW relaxation (6 atoms, 54 k-points, spin-polarised, 4 steps): 90 s on 16 vCPUs (Intel Xeon).", "VASP, BEEF-vdW single point with its error ensemble, 2 runs: 77 s (6 atoms, 216 k-points, spin-polarised) and 3.0 min (2 atoms, 1 k-point) on 16 vCPUs.", "VASP, BEEF-vdW single point with its error ensemble (29 atoms, 6×6×6 k-mesh, spin-polarised): 30 min on 32 vCPUs (AMD EPYC).", "Together these used 18 vCPU-hours."]}}